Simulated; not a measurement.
{"formula": "YScI6", "space_group": "C2", "property": "spin–orbit splittings at the band edges", "method": {"name": "r²SCAN with spin–orbit coupling", "program": "dft", "known_error": "In our tests on 11 semiconductors with no atom heavier than tellurium, r²SCAN's split-off energies were typically 5% under the measured ones (in Carrier and Wei, arXiv:cond-mat/0403409), while its gaps are usually too narrow, and its spin splittings have had only one test against measurement (Sakano et al., arXiv:1205.3005)."}, "notes": ["The bands, and so the gap, were made self-consistent with spin–orbit coupling, with no atom moved.", "Coordinates of k are in the reciprocal axes of the conventional cell.", "The remaining notes are on the crystal's structure and ground state.", "The gap of a halide in r²SCAN+rVV10 is typically 25 to 35% too narrow, by our tests.", "With spin–orbit coupling a gap in r²SCAN+rVV10 is usually too narrow, so it needn't be nearer the real one than the gap without."], "structure": {"cell": {"a": 7.346, "b": 12.72, "c": 7.336, "beta": 109.39}, "sites": [["Y", "2a", 0, 0, 0], ["Sc", "2a", 0, 0.333, 0], ["I", "4c", 0.2369, 0.1729, 0.2494], ["I", "4c", 0.2378, 0.3343, 0.7556], ["I", "4c", 0.2433, 0.4912, 0.2467]], "relaxed_in": "r²SCAN+rVV10", "starting_structure": "a guess, made by putting other elements into another crystal's structure, and relaxing or resizing it with learned potentials"}, "values": {"r²SCAN_gap_without_the_coupling_eV": 2.44, "r²SCAN_gap_with_the_coupling_eV": 2.14, "valence_top_at": "Γ", "conduction_bottom_at": "zone-boundary point k = (0, 1, 0)", "valence_spin_splitting_meV": 0, "valence_spin_splitting_coefficient_α_eV_Å": "under 0.05", "conduction_spin_splitting_meV": 0, "conduction_spin_splitting_coefficient_α_eV_Å": "under 0.05"}, "ground_state": {"method": "r²SCAN+rVV10", "program": "dft", "energy_above_hull_meV_per_atom": 7, "magnetic_order": "none"}, "notes_on_the_results": {"notes": ["Without the coupling, neither edge is a threefold level that lies clear of the other bands, so no split-off energy is given.", "Spins at the valence edge: the band's two branches lie within 1 meV of each other. Near Γ they have no splitting that is linear in k, or one with a coefficient under 0.05 eV Å. The fit gives about 0.027, which is too small to be resolved here.", "Spins at the conduction edge: the band's two branches lie within 1 meV of each other. Near the zone-boundary point k = (0, 1, 0) they have no splitting that is linear in k, or one with a coefficient under 0.05 eV Å. The fit gives about 0.019, which is too small to be resolved here."]}, "run_times": {"this_property": ["r²SCAN single point, 2 runs (8 atoms): 19 s (3×3×3 k-mesh) and 37 s (5×5×5 k-mesh) on 4 vCPUs (Intel Xeon).", "r²SCAN single point with band energies (8 atoms, 3×3×3 k-mesh, bands at 84 k-points): 14 s on 16 vCPUs (Intel Xeon).", "r²SCAN single point with band energies (8 atoms, 3×3×3 k-mesh, bands at 28 k-points): 29 s on 4 vCPUs (Intel Xeon).", "r²SCAN+SOC single point with band energies (8 atoms, 3×3×3 k-mesh, with a search for the band edges over many further k-points): 41 s on 16 vCPUs (Intel Xeon).", "Together these used 20 vCPU-minutes."]}}